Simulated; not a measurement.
{"fragment": "Mo(PF3)3", "formula": "MoP3F9", "face": "tetragonal MoSi₂(110)", "about": "Part of a network of reactions for the thermal atomic layer deposition of MoSi2 on itself. The slab was cut from the crystal at rev-vdW-DF2's lattice (a = 3.215, c = 7.867 Å), and is 6.8 Å thick, with its lowest 50% of atoms held and Mo and Si outermost. In rev-vdW-DF2 its surface energy is 8% above that of the lowest face that was tried, (112), at chemical potentials midway between those of the film's equilibria with its two neighbouring solids. In rev-vdW-DF2's tests of this slab with Cl, CO and an adatom, a finer k-mesh than the energies' moved an energy of adsorption by up to 0.005 eV (0.2%), a wider cell (where the site was the same) by 0.007 eV (0.3%), and more held layers by 0.04 eV (2.1%), where the percentages are of those energies' mean size. The film is taken to be this form of the crystal, though it may grow in another, or be amorphous.", "method": "Plane-wave PAW DFT. rev-vdW-DF2 made the structures and vibrations, from starts that learned potentials proposed, and r²SCAN+rVV10, optB88-vdW and RPBE are single points on those structures. optB88-vdW is close kin to rev-vdW-DF2, so their agreement shows little, and RPBE has no dispersion, so it binds large fragments too weakly. A star marks what is adsorbed. Each fragment is alone in its cell on a clean face, where a film that grows is crowded and rough. Energies are electronic, with no zero-point energy unless they say so. The slab is Mo36Si72, with its lowest 54 atoms held, in a cell of 1.61 nm² by 25 Å, with a dipole correction. Its k-mesh is 2×2 shifted for structures and 3×3 shifted for energies, which are extrapolated from a Gaussian smearing of 0.2 eV. Each energy had a search for lower electronic states. rev-vdW-DF2's also tested for a magnet, and the other methods have spin only where it found one. Free molecules and solids were relaxed in rev-vdW-DF2 too, in cells and meshes of their own, and each method has one cutoff for them and the slab. Atoms count as bonded within 1.22 times the sum of their covalent radii plus 0.1 Å, and hollows of different stacking aren't told apart. Wavenumbers are with the slab held still, so by the reduced mass the stretch of a bond to one of its atoms is too low, by up to about half where that atom is much the lighter.", "search": "The learned potential PET-MAD relaxed 112 starts, which were made by docking it at random sites. It then tried 96 changes to the lowest. Another learned potential relaxed 144 more starts. DFT relaxed 5 of the proposed structures. Its state came from none of those searches' starts, but from a second search or a saddle's descent.", "known_errors": ["Against 9 binding energies of H, O and small molecules on Ru, Rh and Ir, derived from measurements, the mean absolute error was 0.33 eV (29% of the mean size) in rev-vdW-DF2, 0.49 (43%) in r²SCAN+rVV10, 0.33 (29%) in optB88-vdW and 0.29 (25%) in RPBE. In rev-vdW-DF2, all of them were too strong. RPBE's error is mostly that of NH₃ and two alkanes, which it binds too weakly or not at all. In rev-vdW-DF2, 7 differences between them of over 0.2 eV (0.61 on average) were 25% off, and 100% had the right sign. So rev-vdW-DF2 missed our pass mark (0.2 eV and 25%, with differences under 50% off and 85% right in sign). Trends between faces are barely tested. No measured case had a halogen, a precursor or a large ligand, or was on Mo or a compound.", "In all 26 whole reactions that were checked against tabulated enthalpies (of metal halides, carbonyls and RuO₄), all four methods put the way from the gaseous precursor to the film too far uphill, by a mean 1.6 to 1.9 eV a molecule (47% to 57% of the mean size). Their spread doesn't show this error, and how it's shared among the steps is unknown.", "A random 75 early fragments were searched again, about three times as hard and from another seed. In rev-vdW-DF2 that found a state over 0.1 eV lower (3% of a mean formation energy) in 6 of them, by at most 0.8 eV. The larger ones among them had had about 50 to 65 starts on PET-MAD, where later ones have 112."], "first_starts_that_became_something_else_on_PET-MAD": {"Mo(PF2)(PF3)2* + F*": 19, "Mo(PF2)F(PF3)2*": 10, "Mo(PF2)2F(PF3)* + F*": 8, "Mo(PF2)2(PF3)* + 2 F*": 5, "others": 21}, "formation_energy_eV": {"reaction": "Mo(solid) + 9 HF(g) + 3 PH3(g) → Mo(PF3)3* + 9 H2(g)", "rev-vdW-DF2": -7.48, "r²SCAN+rVV10": -8.23, "optB88-vdW": -7.99, "RPBE": -4.45, "range": "3.78 eV, 54% of their mean size (0.75 eV without RPBE)", "signs": "agree"}, "in_rev-vdW-DF2": {"bonded": "Mo to 2 Mo and 2 Si; P to 1 Mo (×2)", "bonds_to_the_slab_Å": {"Mo1–Si(s)": [2.36, 2.39], "Mo1–Mo(s)": [2.51, 3.27], "P3–Mo(s)": [2.32], "P7–Mo(s)": [2.32]}, "own_bonds_Å": {"Mo1–F2": 2.53, "Mo1–P3": 3.1, "F2–P3": 1.65, "P3–F4": 1.59, "P3–F5": 1.59, "F6–P7": 1.59, "P7–F8": 1.59, "Mo1–F9": 2.5, "P7–F9": 1.66, "Mo1–P11": 2.37, "F10–P11": 1.6, "P11–F12": 1.59, "P11–F13": 1.59}, "bader_charge_e": -0.59, "bader_charges_e": {"Mo1": 0.35, "F2": -0.8, "P3": 2.03, "F4": -0.8, "F5": -0.8, "F6": -0.8, "P7": 2.07, "F8": -0.8, "F9": -0.8, "F10": -0.79, "P11": 2.15, "F12": -0.81, "F13": -0.81}, "work_function_eV": {"clean": 4.45, "with_it": 5.05}, "d_band_centre_of_the_bonded_atoms_when_clean_eV": -0.11, "largest_move_of_a_slab_atom_Å": 0.4, "wavenumbers_cm-1": "24 34 38 40 54 57 69 79 86 107 144 155 193 197 198 200 203 210 219 229 259 335 335 338 350 353 353 470 476 485 596 656 764 774 781 783 792 801 806", "poses_and_their_eV_above_it_on_the_structures_mesh": [["Mo to 2 Mo and 2 Si; P to 1 Mo (×2)", 0.0], ["Mo to 2 Mo and 2 Si; F to 1 Mo", 0.4], ["Mo to 2 Mo and 2 Si; P to 1 Mo", 0.44]], "structure_Å": "Mo1 0.00 0.00 1.77; F2 1.84 -0.81 3.30; P3 3.04 -0.25 2.32; F4 4.17 -1.12 3.03; F5 3.28 1.07 3.17; F6 -0.73 4.11 3.13; P7 0.50 3.59 2.25; F8 1.64 4.20 3.17; F9 0.54 2.11 2.99; F10 -1.59 -0.20 4.74; P11 -1.89 -0.25 3.17; F12 -3.08 0.80 3.19; F13 -2.76 -1.57 3.23; Si(s) 0.63 1.24 -0.14; Si(s) 0.50 -1.84 0.33; Mo(s) -1.72 -0.30 -0.03; Mo(s) 2.76 -0.22 0.02; Mo(s) 0.52 3.73 -0.06"}, "notes_on_the_results": {"doubts": ["It has a ligand that touches its Mo only by another atom than the usual P, which is 3.66 Å away."]}, "run_times": ["a search for a fragment's poses with the learned potential PET-MAD (121 atoms): 2,031 s on 16 vCPUs (Intel Xeon).", "relaxations with a learned potential, and not DFT (121 atoms): 27 s on one shared H100.", "rev-vdW-DF2 relaxation of a slab, 6 runs (108 to 121 atoms): 53 to 1,285 s each on 16 vCPUs (Intel Xeon).", "rev-vdW-DF2 single point on a slab, with a search for lower electronic states, 3 runs (108 to 121 atoms): 39 to 1,176 s each on 16 vCPUs (AMD EPYC, Intel Xeon).", "r²SCAN+rVV10 single point on a slab, with a search for lower electronic states, 2 runs (108 to 121 atoms): 594 to 1,157 s each on 16 vCPUs (Intel Xeon).", "optB88-vdW single point on a slab, with a search for lower electronic states, 2 runs (108 to 121 atoms): 76 to 133 s each on 16 vCPUs (AMD EPYC, Intel Xeon).", "RPBE single point on a slab, with a search for lower electronic states, 2 runs (108 to 121 atoms): 68 to 95 s each on 16 vCPUs (AMD EPYC, Intel Xeon).", "rev-vdW-DF2 force constants of an adsorbate by finite differences in the DFT code, 3 runs (121 atoms): 495 to 685 s each on 16 vCPUs (AMD EPYC)."]}